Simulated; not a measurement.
{"formula": "La3In2Al", "space_group": "P-3m1", "property": "optical response and colour of a metal", "method": {"name": "r²SCAN", "program": "dft", "known_error": "In our tests on 21 metals, its reflectance near 633 nm missed the measured one by 4 percentage points in the median, but by 19 to 28 in copper, TiN and AuAl₂, and in an earlier test by 38 in VN."}, "notes": ["The spectrum is that of independent particles, without local fields or spin–orbit coupling. The free electrons' damping isn't calculated, but taken as 0.1 eV. The transitions between bands are smeared by 0.1 eV, and their lifetimes, which would smooth peaks and dips, are left out.", "A reflectance is a flat surface's at normal incidence, and the colour is that of its mirror reflection in daylight. They and ε are means over polarisations. The film is free-standing and has that mean ε, and the sunlight is AM1.5G. The sphere is far smaller than the wavelength, and a value for a range is a mean over photon energy. The dip is the lowest clear local minimum from 390 to 750 nm, and its place is only rough.", "r²SCAN misplaces the f levels of La, so the transitions from or to them are unreliable.", "The lowest plasmon is taken as the first energy at which ε₁ rises through zero with an ε₂ under 2, or under 5 if that zero is sharp. The strongest peak of energy loss can lie far higher. Over 8 eV ε₁ often grazes zero, so the plasmon can be many eV wide, and another zero could have counted. Its energy hasn't been tested against measurement."], "values": {"unscreened_plasma_energy_of_free_electrons_eV": 3.04, "least_unscreened_plasma_energy_over_polarisations_eV": 2.81, "polarisation_of_plasmon_and_onset": "across c", "lowest_plasmon_eV": 11.66, "interband_onset_eV": null, "reflectance_percent": {"450 nm": 61, "550 nm": 62, "633 nm": 56, "650 nm": 57}, "permittivity_at_633_nm": {"ε1": -1.9, "ε2": 20}, "dip_in_reflectance": {"wavelength_nm": 620, "reflectance_percent": 56}, "interband_ε2": {"0.5 eV": 9.3, "0.75 eV": 30, "1 eV": 52, "1.25 eV": 48, "1.5 eV": 38, "2 eV": 21, "3 eV": 9.9, "5 eV": 5.3}, "plasmonic_quality_−ε1/ε2_at_633_nm": 0.09, "colour_CIELAB": {"L*": 82, "a*": -5, "b*": -1, "C*": 5}, "sunlight_absorbed_by_an_opaque_piece_percent": 38, "daylight_through_a_10_nm_film_percent": 19, "width_of_hyperbolic_range_eV": 0.0, "absorption_of_a_small_sphere_in_water_um2_per_um3": {"400 to 700 nm": 17, "700 to 1350 nm": 3.6}, "mean_interband_ε2_from_800_to_2500_nm": 39}, "structure": {"cell": {"a": 5.534, "c": 13.56}, "sites": [["La", "2c", 0, 0, 0.2456], ["La", "2d", "1/3", "2/3", 0.0832], ["La", "2d", "1/3", "2/3", 0.588], ["In", "1a", 0, 0, 0], ["In", "1b", 0, 0, 0.5], ["In", "2d", "1/3", "2/3", 0.3344], ["Al", "2d", "1/3", "2/3", 0.8348]], "relaxed_in": "r²SCAN", "starting_structure": "a calculated one from the Alexandria database"}, "ground_state": {"method": "r²SCAN", "program": "dft", "energy_above_hull_meV_per_atom": 50, "magnetic_order": "none"}, "notes_on_the_results": {"notes": ["The free electrons' plasma energy is 3.04 eV (3.2 across c and 2.8 along c). The plasmon is given for light polarised across c, where the crystal conducts best. That polarisation's ε₁ first rises through zero at 0.44 eV, but with an ε₂ of 18 that is too damped to count as a plasmon. The lowest zero that is sharp, or has little loss, is the plasmon at 11.66 eV.", "Up to 8 eV, the mean ε₂ of the transitions between bands has local peaks of 56 at 1.1 eV and 8.0 at 5.8 eV. For light polarised across c, the ε₂ of the transitions between bands is already over 1 at 0.3 eV, the lowest energy that is looked at, so no onset is given. A clear window, in which it stays under 1 just above the plasmon, is looked for only where the plasmon lies under 5 eV.", "Between 0.5 and 5 eV, a small sphere of it in water absorbs with its most prominent peak at 4.18 eV, where its cross-section for each volume is 102 μm² per μm³ and ε is −2.8 + 4.2i. The sphere's plasmon needs ε₁ near −3.5 and a small ε₂."]}, "run_times": {"this_property": ["r²SCAN single point with independent-particle optics (12 atoms, 243 k-points, 233 bands, k·p interpolation between the k-points): 4.5 min on 4 vCPUs (AMD EPYC)."]}}